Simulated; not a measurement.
{"formula": "Sr2In2O5", "space_group": "Ima2", "property": "point defect", "of": {"defect": "Sn on In's site", "site": ["In", "4a", 0, 0, 0.4866]}, "method": {"name": "HSE06 supercell at one k-point, with the atoms held where r²SCAN left them after a search in PBEsol, and corrected for its size", "program": "VASP 6.6.1, with our DFT code for the band gap and the permittivities, and pydefect 0.10.1 for the correction", "known_error": "Twenty donors' levels were 0.13 eV from measured ones on average, but the eight deeper than 0.1 eV were 0.3 off and the worst 1.2."}, "notes": ["Charges from +1 to −1 were calculated, in a supercell of 90 atoms whose images lie 12.2 Å apart. There, at one mean-value k-point, away from Γ, VASP relaxed nine defect structures with PBEsol, and then, with r²SCAN, the best at each charge that the defect held. A relaxation stops, often at its first step in the second functional, once it is predicted to gain under 4 meV more in the first or 8 meV in the second, and that gain is counted. One that runs out of steps may have up to 50 meV left. The size correction (after Kumagai and Oba) uses a static permittivity of 11.4 to 15.8 by axis. Of two sites it is on the one that is lowest at a charge of +1, by 0.77 eV in PBEsol. Its other charges were started only there, and on another site its levels may differ.", "Only the nearest neighbours are listed, so longer bonds may be left out.", "A shallow level's depth isn't the hybrid's own, since the model takes its mass and permittivity from the study in r²SCAN.", "The remaining notes are on the crystal's structure and ground state.", "The gap of an oxide of Zn, Cd, In or tetravalent Sn in r²SCAN is often half the real one."], "caution": "Some of these results are doubtful; see the notes after them.", "structure": {"cell": {"a": 15.862, "b": 6.066, "c": 5.837}, "sites": [["Sr", "8c", 0.107, 0.025, 0], ["In", "4a", 0, 0, 0.4866], ["In", "4b", 0.25, 0.5634, 0.028], ["O", "4b", 0.25, 0.6178, 0.3858], ["O", "8c", 0.0161, 0.7442, 0.2403], ["O", "8c", 0.1385, 0.0782, 0.4436]], "relaxed_in": "r²SCAN", "starting_structure": "a measured one from the Crystallography Open Database"}, "values": {"host_band_gap_eV": 2.3, "stable_charges": [1, 0], "transition_levels": [{"charges": "+1/0", "above_valence_band_eV": 2.28, "below_conduction_band_eV": 0.03, "kind": "shallow donor"}]}, "ground_state": {"method": "r²SCAN", "program": "our DFT code", "energy_above_hull_meV_per_atom": 46, "magnetic_order": "none"}, "notes_on_the_results": {"notes": ["VASP then ran HSE06 on two of the defect's structures and on the perfect cell, with the atoms held. Those are the states that were stable in r²SCAN or might become so, and the hybrid hasn't tested any other charge. The valence-band top is the perfect cell's highest level, moved by r²SCAN's step from its k-point to the true top, and the gap of 2.3 eV is HSE06's by our DFT code.", "As the Fermi level rises through the gap, the defect's charge goes from +1 to 0. (+1/0) is shallow: no deeper state of its electron was found, and a hydrogen-like model with a calculated band mass of 0.33 free-electron masses binds it by roughly 0.027 eV. No negative state was found to be stable in the gap.", "Counting from the valence-band top, the study from r²SCAN's energies, in the same gap, has (+1/0) shallow, about 0.027 eV from the conduction-band bottom by a hydrogen-like model.", "At a charge of +1, it has 6 O at 2.04 to 2.16 Å, where In had 6 O at 2.11 to 2.26 Å.", "In HSE06 some of the charge is in a band at a charge of 0, so that state is left out.", "At a charge of −1 the extra electrons spread widely from each of the search's usual starting structures that settled in PBEsol, whose conduction band lies too low. So four distorted starting structures were relaxed again at a k-point where that band lies 0.41 eV higher. None gave a settled structure with those electrons localised in the gap. A DX centre isn't ruled out.", "These further numbers aren't settled. A state at a charge of 0 isn't counted, since some of the charge is in a band. If it is counted, then by HSE06's own states, at +1 and 0, (+1/0) lies 0.38 eV inside the conduction band. The energy of so spread an electron depends on the cell. At its one k-point, the perfect crystal's lowest empty level lies 0.63 eV above the conduction-band bottom, and the electron gains up to 0.09 eV by exchange with itself."]}, "run_times": {"this_property": ["Our DFT code, r²SCAN single point (18 atoms, 32 k-points): 14 s on 4 vCPUs (Intel Xeon 6975P-C).", "Our DFT code, HSE06 single point (18 atoms, 64 k-points): 2.0 min on 16 vCPUs (AMD EPYC).", "Our DFT code, r²SCAN single point with band energies (18 atoms, 64 k-points, bands at 4 k-points): 25 s on 4 vCPUs (Intel Xeon).", "Our DFT code, r²SCAN DFPT Γ-point phonons, permittivity and Born charges with their ground state (18 atoms, 120 k-points, further k-points of its own for the field's response): 1.8 min on 16 vCPUs (AMD EPYC).", "pydefect, finite-size charge corrections, 10 runs: 2 s each on 4 vCPUs, summing to 20 s.", "Its runs, timed or not, include those on the perfect crystal, and the semilocal search for the defect's structures."]}}